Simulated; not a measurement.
{"material": "amorphous SiO₂/largely crystalline HfO₂ with an oxide layer of 50% Ca and 50% Sr", "family": "dipole layers between amorphous silica and largely crystalline hafnia", "design": {"dopant": "Sr", "codopant": "Ca", "share": 50}, "added_cations_1e14_per_cm2": {"Ca": 3.63, "Sr": 3.63}, "method": "Learned potentials made this structure. NEP89 quenched the two films, and PET-MAD relaxed them, and then, with every mass set to 25 u, melted the middle of the stack at 5000 K, held it at 3200 K for 4.5 ps, cooled it to 1400 K in 9 ps and then to 100 K, and relaxed it. r²SCAN at 500 eV (PAW, Γ point, dipole correction) then relaxed it for up to 12 steps, towards 0.12 eV/Å. Atoms tagged 0 stayed where the potentials put them, and those tagged 2 moved as one body. The undoped stacks' and crystalline oxides' values were calculated beforehand in the DFT code, with the same PAW files. A threshold shift is the vacuum step of a blank, which is the same stack with a layer of HfO₂, less this stack's.", "check_against_measurements": "This method missed its check: for six elements, differences between mean shifts were 0.32 V off, where 0.25 was allowed and predicting no change gives 0.44. That supports a large change's direction, and not its size. The other quantities are unchecked. No measured shift was compared for Ca. Measured with Sr alone, in other stacks: the most negative of five caps of unknown dose (Kirsch et al., Applied Physics Letters, 2008), whose shifts were 0.25 to 0.6 V in size (Sivasubramani et al., VLSI Symposium 2007).", "limits": "There is no silicon channel, gate metal or fixed charge, and the layer was put at the interface by hand. The potentials have no explicit long-range electrostatics. PET-MAD's energies favour large dipoles more than r²SCAN's do, so it probably exaggerates differences between layers. The slab's free faces can set its gap. The melt's height is fixed by an assumed volume for each oxide, which the added thickness mostly repeats.", "note": "This is one small glass. Its step scatters from glass to glass by 0.6 to 1.2 V, depending on the layer, so only the mean of many is a prediction. A state's shares are as the DFT code divides it among the atoms, and another division would give other shares.", "zero_of_the_shifts": "The blank only adds HfO₂ to HfO₂, which should shift nothing, yet its vacuum step lies 0.26 ± 0.05 V from that of the stack with no layer, for an unknown cause. So the zero of these shifts is unsure by about that much, and those from the blank were mostly more negative than the measured ones.", "threshold_shift_of_all_cells_V": {"mean": -1.178, "standard_error": 0.075, "cells": 127, "mean_from_the_stack_with_no_layer": -0.917}, "r2SCAN": {"vacuum_step_hafnia_less_silica_eV": -0.309, "slab_gap_eV": 3.993, "highest_filled_state_shares": {"O": 0.95, "Si": 0.01, "Hf": 0.03, "Sr": 0.01, "Ca": 0.01}, "lowest_empty_state_shares": {"O": 0.57, "Si": 0.06, "Hf": 0.04, "Sr": 0.19, "Ca": 0.14}, "threshold_shift_V": -1.119, "largest_force_left_eV_per_angstrom": 0.116, "dopants": {"Ca": {"effective_coordination_number": 4.72, "oxygen_bond_angstrom": 2.306, "share_of_its_oxygens_on_Si": 0.53, "share_of_its_oxygens_on_Hf": 0.53}, "Sr": {"effective_coordination_number": 4.52, "oxygen_bond_angstrom": 2.481, "share_of_its_oxygens_on_Si": 0.25, "share_of_its_oxygens_on_Hf": 0.94}}, "Si_O_Si_bridges": 43, "oxygens_on_one_Si": 10, "O_O_bonds": 0}, "structure_from_the_learned_potentials": {"cell_angstrom": [10.5, 10.5, 29.0], "elements": "O Si Si Si O O O Si O O O Si Si O Si O Si Si Si O Si O O Si O O O Si Si O O O O O Si O O Si O O Si O O O O Si O O Si O O O O Si O Si O O O Si Si O O Si O O O O O O O O O O O O O O O Hf O O O Hf O O O Hf O O Hf O Hf O O O O Hf O O O Hf O O Hf O O Hf Hf Hf O O O Hf O Hf O O O O O Hf Hf Hf Hf O O O Hf Hf O O Hf O O O Hf Hf Hf O Hf O O O O Sr O Ca O Ca Ca O O Sr Sr Ca Sr O O O", "tags": "0011110000011011100100011010011000111010011111001101010011111000110111101221211111121212122121112112222112212112212122121212211112221222112122211111111111111111", "positions_angstrom": [[3.377, 3.662, 5.982], [4.443, 4.417, 6.966], [7.315, 6.701, 9.056], [3.668, 0.336, 15.284], [7.823, 6.972, 13.415], [3.218, 4.575, 13.101], [4.053, 10.207, 8.43], [3.452, 9.07, 7.427], [10.32, 10.194, 5.795], [0.429, 7.787, 7.078], [9.6, 4.135, 7.293], [2.986, 10.07, 12.243], [4.99, 10.48, 9.754], [0.727, 4.237, 5.338], [6.19, 2.459, 10.978], [5.431, 1.536, 9.838], [0.962, 7.692, 11.52], [1.226, 7.245, 8.427], [0.24, 4.218, 8.412], [4.192, 6.988, 12.71], [5.361, 7.169, 6.91], [0.87, 9.965, 8.25], [9.397, 2.346, 5.304], [8.712, 8.28, 12.847], [0.662, 1.412, 10.076], [4.699, 8.564, 6.523], [7.631, 3.015, 10.47], [9.644, 3.925, 5.706], [10.428, 0.563, 8.925], [1.832, 8.956, 12.067], [9.088, 10.414, 9.618], [4.219, 6.012, 6.843], [7.773, 5.666, 7.937], [6.551, 6.678, 5.918], [1.495, 2.202, 11.213], [5.167, 3.771, 10.981], [9.866, 4.14, 9.801], [0.819, 9.331, 6.75], [3.53, 1.568, 17.933], [2.749, 7.837, 8.265], [1.814, 3.294, 6.184], [8.284, 7.966, 9.318], [2.218, 1.036, 12.18], [4.077, 1.896, 15.045], [7.097, 4.604, 14.35], [3.208, 5.907, 12.124], [6.019, 4.172, 6.573], [0.948, 5.666, 8.523], [7.944, 9.357, 10.084], [6.423, 9.735, 9.689], [9.992, 1.498, 7.672], [9.996, 7.644, 12.129], [1.41, 1.772, 5.774], [3.851, 4.046, 10.059], [2.364, 9.515, 6.299], [7.235, 5.285, 6.428], [1.601, 6.341, 12.187], [2.797, 2.883, 10.498], [0.826, 7.757, 9.926], [8.474, 4.395, 10.655], [8.317, 5.362, 13.627], [4.112, 3.984, 8.49], [5.928, 7.349, 8.438], [10.37, 1.303, 6.09], [7.506, 5.701, 10.333], [0.778, 3.223, 12.169], [1.483, 3.366, 7.782], [7.918, 9.114, 11.691], [4.111, 10.047, 11.081], [8.803, 4.678, 12.219], [3.367, 5.507, 10.538], [8.346, 4.826, 5.311], [9.655, 5.336, 14.543], [3.469, 5.274, 21.878], [10.468, 0.023, 21.875], [8.813, 3.883, 19.479], [6.968, 7.801, 21.688], [6.795, 1.478, 18.047], [5.276, 3.911, 19.715], [3.672, 7.881, 19.609], [5.233, 6.583, 19.959], [1.776, 1.326, 19.949], [6.845, 4.017, 17.734], [10.469, 3.8, 23.264], [3.317, 9.504, 18.451], [8.717, 2.506, 23.635], [0.512, 3.928, 17.851], [1.718, 1.137, 22.158], [3.355, 4.218, 18.188], [5.218, 7.759, 23.643], [3.469, 3.799, 23.26], [6.699, 6.758, 17.761], [5.22, 1.136, 22.158], [0.246, 6.63, 17.957], [1.748, 6.874, 20.076], [8.672, 1.406, 19.978], [3.467, 2.548, 21.674], [8.521, 0.298, 18.178], [5.111, 1.337, 20.029], [1.722, 4.946, 23.694], [3.468, 0.021, 21.872], [8.719, 6.392, 22.175], [1.718, 2.506, 23.628], [10.438, 1.289, 17.995], [1.732, 5.314, 18.629], [8.719, 10.203, 23.692], [10.469, 5.276, 21.882], [7.012, 7.917, 19.397], [10.468, 9.056, 23.27], [1.777, 0.348, 18.125], [3.367, 6.713, 17.98], [5.219, 2.505, 23.63], [10.461, 2.551, 21.677], [0.965, 4.562, 13.898], [5.219, 4.945, 23.693], [10.334, 7.839, 19.537], [10.46, 7.803, 21.689], [8.716, 7.76, 23.65], [8.782, 9.135, 19.371], [6.967, 2.549, 21.675], [4.853, 10.167, 16.17], [8.718, 1.139, 22.16], [7.054, 2.903, 19.514], [5.221, 6.388, 22.171], [6.97, 3.798, 23.263], [0.748, 9.168, 18.296], [8.549, 0.388, 16.209], [1.033, 2.916, 14.861], [5.152, 0.072, 18.374], [3.469, 9.054, 23.267], [6.971, 5.274, 21.88], [1.72, 10.201, 23.689], [10.475, 2.782, 19.499], [5.218, 10.201, 23.689], [1.716, 7.76, 23.642], [8.72, 4.947, 23.696], [5.254, 5.265, 18.05], [3.528, 2.78, 19.624], [6.969, 9.054, 23.269], [1.695, 3.944, 20.102], [1.719, 6.389, 22.172], [6.97, 0.021, 21.875], [3.466, 7.799, 21.686], [8.675, 6.688, 19.981], [3.602, 10.104, 13.76], [7.068, 9.185, 15.52], [6.091, 1.837, 12.43], [4.025, 2.478, 12.881], [9.07, 9.235, 14.06], [5.114, 5.697, 14.248], [2.793, 3.488, 16.156], [1.903, 5.554, 15.332], [6.861, 9.451, 17.895], [1.829, 7.753, 16.341], [8.898, 5.218, 17.341], [6.264, 2.904, 15.88], [10.408, 0.786, 14.832], [4.854, 4.66, 16.144], [2.165, 0.064, 15.962], [5.337, 9.104, 19.81]]}, "structure_after_r2SCAN": {"cell_angstrom": [10.5, 10.5, 29.0], "elements": "O Si Si Si O O O Si O O O Si Si O Si O Si Si Si O Si O O Si O O O Si Si O O O O O Si O O Si O O Si O O O O Si O O Si O O O O Si O Si O O O Si Si O O Si O O O O O O O O O O O O O O O Hf O O O Hf O O O Hf O O Hf O Hf O O O O Hf O O O Hf O O Hf O O Hf Hf Hf O O O Hf O Hf O O O O O Hf Hf Hf Hf O O O Hf Hf O O Hf O O O Hf Hf Hf O Hf O O O O Sr O Ca O Ca Ca O O Sr Sr Ca Sr O O O", "tags": "0011110000011011100100011010011000111010011111001101010011111000110111101221211111121212122121112112222112212112212122121212211112221222112122211111111111111111", "positions_angstrom": [[3.377, 3.662, 5.982], [4.443, 4.417, 6.966], [7.317, 6.71, 9.051], [3.718, 0.418, 15.151], [7.852, 6.97, 13.363], [3.295, 4.648, 13.032], [4.053, 10.207, 8.43], [3.452, 9.07, 7.427], [10.32, 10.194, 5.795], [0.429, 7.787, 7.078], [9.6, 4.135, 7.293], [3.021, 10.099, 12.184], [5.02, 10.503, 9.717], [0.727, 4.237, 5.338], [6.214, 2.468, 10.892], [5.455, 1.561, 9.743], [0.988, 7.726, 11.488], [1.226, 7.245, 8.427], [0.24, 4.218, 8.412], [4.257, 7.081, 12.596], [5.361, 7.169, 6.91], [0.87, 9.965, 8.25], [9.397, 2.346, 5.304], [8.759, 8.281, 12.834], [0.683, 1.423, 10.053], [4.699, 8.564, 6.523], [7.646, 3.042, 10.397], [9.644, 3.925, 5.706], [10.428, 0.563, 8.925], [1.847, 9.004, 12.009], [9.103, 10.416, 9.628], [4.219, 6.012, 6.843], [7.773, 5.666, 7.937], [6.551, 6.678, 5.918], [1.514, 2.226, 11.188], [5.2, 3.788, 10.935], [9.879, 4.14, 9.788], [0.819, 9.331, 6.75], [3.572, 1.784, 17.7], [2.749, 7.837, 8.265], [1.814, 3.294, 6.184], [8.29, 7.975, 9.287], [2.257, 1.064, 12.133], [4.183, 1.948, 14.892], [7.173, 4.577, 14.22], [3.275, 5.974, 12.07], [6.019, 4.172, 6.573], [0.948, 5.666, 8.523], [7.958, 9.355, 10.076], [6.448, 9.753, 9.672], [9.992, 1.498, 7.672], [10.038, 7.635, 12.12], [1.41, 1.772, 5.774], [3.867, 4.082, 10.05], [2.364, 9.515, 6.299], [7.235, 5.285, 6.428], [1.666, 6.389, 12.133], [2.814, 2.927, 10.486], [0.806, 7.781, 9.902], [8.488, 4.411, 10.617], [8.387, 5.371, 13.556], [4.112, 3.984, 8.49], [5.928, 7.349, 8.438], [10.37, 1.303, 6.09], [7.507, 5.719, 10.329], [0.784, 3.242, 12.131], [1.483, 3.366, 7.782], [7.943, 9.093, 11.675], [4.149, 10.078, 11.035], [8.878, 4.7, 12.155], [3.414, 5.559, 10.486], [8.346, 4.826, 5.311], [9.709, 5.374, 14.481], [3.538, 5.466, 21.636], [10.537, 0.215, 21.632], [8.89, 4.073, 19.286], [7.037, 7.993, 21.445], [6.811, 1.688, 17.837], [5.339, 4.107, 19.5], [3.737, 8.056, 19.374], [5.313, 6.763, 19.708], [1.814, 1.537, 19.715], [6.937, 4.226, 17.55], [10.538, 3.992, 23.021], [3.338, 9.753, 18.376], [8.786, 2.698, 23.393], [0.57, 4.105, 17.621], [1.787, 1.329, 21.915], [3.438, 4.445, 17.981], [5.287, 7.951, 23.401], [3.538, 3.991, 23.018], [6.747, 6.982, 17.482], [5.289, 1.328, 21.915], [0.305, 6.837, 17.704], [1.819, 7.058, 19.824], [8.724, 1.591, 19.728], [3.536, 2.74, 21.432], [8.556, 0.52, 17.94], [5.162, 1.539, 19.808], [1.791, 5.138, 23.452], [3.537, 0.213, 21.629], [8.788, 6.584, 21.932], [1.787, 2.698, 23.386], [10.479, 1.468, 17.735], [1.788, 5.506, 18.365], [8.788, 10.395, 23.449], [10.538, 5.468, 21.64], [7.089, 8.112, 19.157], [10.537, 9.248, 23.028], [1.818, 0.542, 17.908], [3.439, 6.946, 17.712], [5.288, 2.697, 23.387], [10.53, 2.743, 21.434], [1.042, 4.652, 13.832], [5.288, 5.137, 23.451], [10.403, 8.035, 19.293], [10.529, 7.995, 21.446], [8.785, 7.952, 23.407], [8.859, 9.327, 19.094], [7.036, 2.741, 21.433], [4.856, 10.224, 16.065], [8.787, 1.331, 21.918], [7.116, 3.102, 19.306], [5.29, 6.58, 21.929], [7.039, 3.99, 23.02], [0.799, 9.361, 18.04], [8.453, 0.716, 15.955], [1.186, 3.013, 14.766], [5.197, 0.251, 18.2], [3.538, 9.246, 23.024], [7.04, 5.466, 21.637], [1.789, 10.393, 23.446], [10.546, 2.976, 19.262], [5.286, 10.393, 23.447], [1.785, 7.952, 23.399], [8.789, 5.139, 23.453], [5.338, 5.453, 17.839], [3.586, 2.988, 19.398], [7.038, 9.246, 23.027], [1.75, 4.159, 19.86], [1.788, 6.581, 21.929], [7.038, 0.213, 21.632], [3.535, 7.991, 21.444], [8.744, 6.884, 19.723], [3.665, 10.109, 13.676], [7.066, 9.354, 15.37], [6.124, 1.821, 12.324], [4.075, 2.547, 12.789], [9.141, 9.228, 14.042], [5.319, 5.872, 14.127], [2.959, 3.597, 16.002], [1.95, 5.679, 15.225], [6.926, 9.67, 17.695], [1.86, 7.938, 16.093], [8.964, 5.413, 17.166], [6.4, 2.969, 15.766], [10.414, 0.984, 14.699], [4.954, 4.782, 15.944], [2.202, 0.191, 15.781], [5.413, 9.273, 19.587]]}, "run_times": ["melt and quench of 2 cells with the learned potential PET-MAD, 64 runs (160 atoms): 1,929 to 5,325 s each on 4 vCPUs (AMD EPYC, Intel Xeon).", "r²SCAN relaxation, 127 runs (160 atoms): 106 to 887 s each on 16 vCPUs (AMD EPYC, Intel Xeon).", "HSE06 single point, 4 runs (160 atoms): 398 to 723 s each on 16 vCPUs (AMD EPYC, Intel Xeon)."]}